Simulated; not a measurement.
{"formula": "BaMn2As2", "space_group": "I4/mmm", "property": "the gap and the moments in a hybrid functional", "method": {"name": "a hybrid functional, starting from the crystal as relaxed in r²SCAN", "program": "dft", "settings": {"hybrid": "r2SCANh"}, "run_in": "r²SCANh", "as_run": ["The DFT code calculated the crystal as relaxed in r²SCAN, with no atom moved and in its magnetic order, in r²SCANh, which has 10% exact exchange at every range, with the rest of exchange and correlation from r²SCAN."], "in_general": "Bands and any moments are made self-consistent in the hybrid from the ground state's magnetic order, with atoms held and without spin–orbit coupling. The less a crystal screens, the more exact exchange it needs. In our tests against 125 nonmagnetic solids' measured gaps, HSE06 was mostly nearer where PBE0 gave under 5 eV, which averaged 0.5 too wide. PBE0 was nearer above. Beyond 6.5 eV both fell short. The DFT code gives the levels and the moments, and our own scripts find the band edges among them."}, "notes": ["The DFT code calculated the crystal as relaxed in r²SCAN, with no atom moved and in its magnetic order, in r²SCANh, which has 10% exact exchange at every range, with the rest of exchange and correlation from r²SCAN."], "values": {"band_gap_by_r²SCANh_in_eV": 1.14}, "structure": {"cell": {"a": 4.162, "c": 13.491}, "sites": [["Ba", "2a", 0, 0, 0], ["Mn", "4d", 0, 0.5, 0.25], ["As", "4e", 0, 0, 0.3593]], "relaxed_in": "r²SCAN", "starting_structure": "a calculated one from the Materials Project"}, "notes_on_the_results": {"notes": ["Band gap (r²SCANh): 1.14 eV, indirect, from Γ to a point near k = (0, 0, 0.67). The least direct gap is 1.38 eV, at a point near k = (0, 0, 0.67). r²SCAN's own gap is 0.59 eV, and its least direct gap is 0.79 eV. Here k is in the reciprocal axes of the conventional cell.", "Moments in r²SCANh: Mn 4.10 (3.94 before) μB, with a net moment of 0.00 μB per formula unit."]}, "run_times": {"this_calculation": ["r²SCANh single point (5 atoms, 75 k-points, spin-polarised): 13 s on 16 vCPUs (AMD EPYC).", "r²SCANh single point with band energies, 2 runs (5 atoms, 75 k-points, spin-polarised): 32 s (bands at 4 k-points) and 41 s (bands at 2 k-points) on 16 vCPUs (AMD EPYC).", "Together these used 23 vCPU-minutes."]}}